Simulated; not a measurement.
{"formula": "Mn3O4", "space_group": "I4_1/amd", "property": "the thermal expansion, the Grüneisen parameter, and the volume and bulk modulus when warm", "method": {"name": "quasi-harmonic phonons, starting from the crystal as relaxed in r²SCAN+U (U = 1.7 eV on Mn)", "program": "The DFT code; the learned potential PET-OMat", "settings": {"functional": "r2SCAN+U", "axes": false}, "run_in": "r²SCAN+U", "by_quantity": ["bulk modulus: r²SCAN+U, Reuss's bound at 300 K", "Grüneisen parameter: r²SCAN+U, quasi-harmonic to first order, at 300 K", "heat capacity: r²SCAN+U, quasi-harmonic to first order, at constant pressure, with the electrons' part, if any, at 300 K", "linear thermal expansion: r²SCAN+U, quasi-harmonic to first order, at 300 K; a mean over directions", "mean linear thermal expansion: r²SCAN+U, quasi-harmonic to first order; a mean over directions"], "in_general": "Phonons at a few wavevectors are calculated with the crystal pulled and pushed, after relaxing it in the chosen functional. Grüneisen's relation gives the expansion, at the volume of 0 K. Further anharmonicity and magnetic disorder are left out. For 50 simple crystals at 300 K, PBEsol and r²SCAN were typically 5–10% off measurement, and one time in ten a quarter off (Adachi, 2009; Corruccini and Gniewek, 1961; others). The DFT code gives the forces and stresses. Our own scripts take the compliance and the phonons by finite differences, and sum over the modes. Learned potentials, on structures that they relaxed, usually guide the choice of wavevectors and swelling.", "caveats": ["Learned potentials only chose its wavevectors and screened its stability.", "This first-order formula was chosen here over the full quasi-harmonic one because it matched measured expansions better, and this crystal may have been among those compared."]}, "structure": {"origin_choice": 2, "cell": {"a": 5.78, "c": 9.48}, "sites": [["Mn", "4a", 0, 0.75, 0.125], ["Mn", "8d", 0, 0, 0.5], ["O", "16h", 0, 0.0277, 0.258]], "relaxed_in": "r²SCAN+U (U = 1.7 eV on Mn)", "starting_structure": "a measured one from the Crystallography Open Database"}, "values": {"mean_linear_thermal_expansion_at_300_K_by_r²SCAN+U_in_10⁻⁶/K": 7.1, "mean_linear_thermal_expansion_from_300_to_1000_K_by_r²SCAN+U_in_10⁻⁶/K": 8.4, "mean_Grüneisen_parameter_at_300_K_by_r²SCAN+U": 1.02, "thermal_pressure_coefficient_at_300_K_by_r²SCAN+U_in_MPa/K": 2.87, "Reuss_bulk_modulus_at_300_K_by_r²SCAN+U_in_GPa": "132.5 (and 139.7 at 0 K without vibrations)", "heat_capacity_at_constant_pressure_at_300_K_by_r²SCAN+U_in_J/(K·mol_of_atoms)": 19.4, "volume_at_300_K_with_vibrations_by_r²SCAN+U_in_Å³_per_atom": "11.43 (and 11.31 without them)", "mean_linear_thermal_expansion_at_300_K_in_the_full_quasi-harmonic_approximation_by_r²SCAN+U_in_10⁻⁶/K": 7.3, "share_of_the_positive_part_of_the_expansion_at_300_K_that_modes_with_a_negative_Grüneisen_parameter_cancel_by_r²SCAN+U_in_%": 5}, "notes_on_the_results": {"notes": ["Thermal expansion, quasi-harmonic to first order, in the DFT code with r²SCAN+U. The phonons are frozen waves at one special wavevector, in a supercell of 28 atoms, with the crystal pulled and pushed by up to 0.8%. As a check, another set that samples the zone more coarsely (one special wavevector, in a supercell of 28 atoms) gives a mean coefficient of 7.3 × 10⁻⁶/K and a mean Grüneisen parameter of 1.06. Both sets were chosen by the learned potential PET-OMat, which gives 6.7 × 10⁻⁶/K for the mean coefficient, on a structure that the potential relaxed and DFT didn't.", "At 300 K the mean linear coefficient is 7.1 × 10⁻⁶/K. The mean coefficient is 2.5 at 100 K, 5.6 at 200 K, 7.8 at 400 K, 8.2 at 500 K, 8.6 at 700 K, 8.8 at 1000 K and 8.9 at 1300 K, and averages 8.4 from 300 to 1000 K. The modes and the stiffness are kept as at 0 K, so a real crystal's coefficient usually rises further when hot.", "At 300 K the coefficient is the mean Grüneisen parameter, 1.02, times the heat capacity, 2.82 J/(K cm³), over three times the bulk modulus, 134.9 GPa by Reuss's bound, all at the volume that zero-point motion gives at 0 K. The first two multiply to the thermal pressure coefficient, by which the pressure rises at fixed volume: 2.87 MPa/K. The full quasi-harmonic approximation, which lets the crystal soften as it swells and here, as a simplification, takes each frequency as a straight line in the strain, gives 7.3 × 10⁻⁶/K, and in insulators tends to overshoot.", "The lowest third of the modes, at 161 cm⁻¹ on average and with 80% of their kinetic energy on Mn, have a Grüneisen parameter of 1.06, and add 3.0 × 10⁻⁶/K to the mean coefficient. For the middle third (341 cm⁻¹, 66% on O) those are 1.08 and 2.6, and for the highest (555 cm⁻¹, 85% on O) 0.86 and 1.5. In the coarser set of wavevectors the parameters differ from these by up to 0.23, and the frequencies by up to 2%. Modes with a negative Grüneisen parameter cancel 5% of what the rest adds. In the coarser set that share is 6%.", "Zero-point motion changes the static crystal's volume by +0.67%, and warming to 300 K by a further +0.34%, which makes 11.43 Å³ per atom. That takes the bulk modulus from the static crystal's 139.7 GPa to 132.5. The heat capacity at 300 K is 19.3 J/(K·mol of atoms) at constant volume, and 19.4 at constant pressure.", "The calculated modes' frequencies follow, in cm⁻¹ at the volume of 0 K, with each one's Grüneisen parameter under an even pressure in brackets. At q = (1/2, 0, 1/2): 81 (−1.00), 82 (−0.36), 115 (−0.17), 125 (1.11), 131 (0.08), 142 (2.45), 170 (1.26), 180 (1.17), 184 (1.62), 199 (1.77), 202 (2.49), 206 (1.96), 211 (1.87), 221 (0.88), 267 (0.37), 269 (0.42), 276 (0.87), 296 (1.52), 302 (1.98), 328 (1.81), 338 (1.78), 345 (1.55), 356 (1.03), 372 (−0.11), 385 (1.28), 386 (1.23), 426 (0.68), 430 (0.69), 436 (0.57), 479 (0.95), 496 (0.88), 503 (1.13), 538 (1.09), 541 (1.10), 549 (0.65), 565 (0.89), 574 (0.80), 578 (0.73), 600 (0.93), 617 (0.90), 631 (0.74), 665 (0.70). Here q is in the reciprocal axes of the conventional cell.", "In DFT the crystal is stable at the wavevectors that were calculated, near the volume that zero-point motion gives it, and hasn't been tested elsewhere. It is stable throughout the zone in the learned potential PET-OMat, on a structure that the potential relaxed and DFT didn't. Left out are defects, melting and other changes of phase, and any anharmonicity beyond the modes' shift with strain. The spins keep their order at 0 K, so what its loss does to the volume, which makes Invar and other magnets shrink, is left out too."]}, "run_times": {"this_calculation": ["The learned potential PET-OMat, relaxation, and quasi-harmonic phonons in supercells (14-atom unit cell): 82 s on 4 vCPUs (AMD EPYC).", "r²SCAN+U single point, 134 runs (spin-polarised): from 24 s (14 atoms, 144 k-points) to 5.7 min (28 atoms, 90 k-points) on 16 vCPUs, summing to 5.2 h.", "Together these used 83 vCPU-hours."]}}